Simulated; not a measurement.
{"formula": "Sr2SnMoO6", "space_group": "P2_1/c", "property": "surface energy and work function", "of": {"face": "(0 1 1)", "terminations": ["O, with SrO2 at 0.20 Å, SrO2 at 0.34 Å, O at 0.58 Å and 2 Mo at 1.43 Å beneath it as cut", "2 Sn, with O at 0.89 Å beneath it as cut"]}, "method": {"name": "r²SCAN on a slab", "program": "dft", "known_error": "In our r²SCAN tests on four faces of Fe and Ni, work functions were 0.25 to 1.0 eV too low, and Fe's mean surface energy matched measurement; other magnets' are untested."}, "notes": ["The slab was started in the crystal's magnetic order, and no other was tried at the face.", "The surface stress is rough: in our test on one face of a metal, it went from 0.8 to 1.9 N/m with the mesh and the thickness.", "The moments are sizes, for each element's outermost atoms, however deep those lie. Each is within a sphere whose radius is about 0.4 of its atom's shortest bond, so a change in that bond at the face changes the value by that alone.", "The cut breaks 17.8 Sr–O (2.55 to 3.06 Å) and 10.7 Sn–O (2.04 to 2.07 Å) bonds per nm², for the two new faces together.", "The slab's two sides differ, so its energy and stress are their means, and any pair of numbers is in the order of the terminations.", "The slab is bare and stoichiometric. A learned potential (PET-OMat) chose its cut and starting positions, from which r²SCAN relaxed it, with its middle held. A reconstruction may have been missed, and no other thickness was tried.", "The values leave out spin–orbit coupling.", "The remaining notes are on the crystal's structure and ground state.", "r²SCAN can choose the wrong magnetic order, or give one to a crystal that really has none."], "caution": "Some of these results are doubtful; see the notes after them.", "structure": {"cell": {"a": 5.68, "b": 5.662, "c": 9.911, "beta": 124.86}, "sites": [["Sr", "4e", 0.2544, 0.0223, 0.7501], ["Sn", "2a", 0, 0, 0], ["Mo", "2d", 0.5, 0, 0.5], ["O", "4e", 0.1793, 0.0136, 0.2466], ["O", "4e", 0.2651, 0.7207, 0.037], ["O", "4e", 0.3166, 0.2264, 0.0352]], "relaxed_in": "r²SCAN", "starting_structure": "a calculated one from the Alexandria database", "slab": {"atoms": 60, "thickness_A": 13.9, "surface_cell": {"a": 5.68, "b": 9.91, "gamma": 90.1}}}, "values": {"mean_surface_energy_J_per_m2": 0.42, "work_function_eV": null, "mean_tensile_surface_stress_averaged_over_directions_N_per_m": 0.7, "outer_atoms_move_out_from_slab_middle_A": [{"O": -0.24}, {"Sn": 0.07}], "moment_within_spheres_of_topmost_atoms_μB": [{"Mo": 0.01}, {"Mo": 1.02}], "their_moment_within_spheres_in_the_crystal_μB": [{"Mo": 1.06}, {"Mo": 1.06}]}, "ground_state": {"method": "r²SCAN", "program": "dft", "energy_above_hull_meV_per_atom": 83, "magnetic_order": "ferromagnetic", "kind_of_order_is_decided_in_this_method": false}, "notes_on_the_results": {"notes": ["The crystal has next to no gap, but the slab has one of 0.35 eV, and its Fermi level is taken at the middle of that. So its levels are unreliable, and aren't given as values.", "Another cut of this face gives 0.43 J/m², as the mean of its two sides.", "The remaining notes are on the crystal's structure and ground state.", "The magnetic order is undecided, since the lowest states are too close to rank with confidence.", "The gap depends on the order: in r²SCAN and on the same k-points, another state, with opposed spins and no net moment, has a gap of 0.39 eV.", "Without a U, the gap in r²SCAN of a compound with moments on an open d shell can be several times too narrow."]}, "run_times": {"this_property": ["The learned potential PET-OMat, first guess at the structure, which DFT may not use (20 atoms): 11 s on 4 vCPUs (Intel Xeon).", "The learned potential PET-OMat, screening and relaxations of candidate slabs, 3 runs (at most 96 atoms): from 90 s (1 face) to 4.2 min (14 faces) on 16 vCPUs, summing to 8.6 min.", "r²SCAN relaxation in a fixed cell, 4 runs (spin-polarised, cell with vacuum): from 2.4 min (40 atoms, 35 k-points, 8 steps) to 5.4 min (60 atoms, 28 k-points, 8 steps) on 16 vCPUs (AMD EPYC), summing to 15 min.", "r²SCAN single point, 7 runs (spin-polarised): from 78 s (20 atoms, 840 k-points) to 7.4 min (60 atoms, 60 k-points, cell with vacuum) on 16 vCPUs (AMD EPYC), summing to 23 min.", "r²SCAN single point with band energies, 3 runs (spin-polarised, cell with vacuum): from 3.9 min (40 atoms, 70 k-points, bands at 29 k-points) to 8.3 min (60 atoms, 60 k-points, bands at 22 k-points) on 16 vCPUs (AMD EPYC), summing to 20 min.", "Together these used 18 vCPU-hours.", "These runs were for 4 cuts of its faces together."]}}